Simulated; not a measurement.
{"material": "amorphous Hf₇₇Zr₁₃Lu₅Si₅ oxide", "family": "amorphous high-κ oxides", "design": {"base": "Hf", "second": "Zr", "second_percent": 13, "third": "Lu", "third_percent": 5, "fourth": "Si", "fourth_percent": 5, "nitrogen": 0}, "nominal_atomic_percent": {"Hf": 25.88, "Lu": 1.68, "O": 66.39, "Si": 1.68, "Zr": 4.37}, "method": "One cell of this glass, which learned potentials quenched from the melt and DFT then relaxed. One cell's values scatter about the glass's. Springs kept the hot anions from pairing. So fast a quench leaves more disorder than a real glass has, and the composition may really crystallise or unmix. VASP then calculated the cells in r²SCAN+rVV10 at one k-point, without spin. A cell counts as relaxed if no force is over 0.15 eV/Å. A learned potential proposes how the ions follow a strain or a field, and directions in which it slides are pinned. That can leave one cell's modulus a fifth too high. The moduli are Voigt's averages, an upper bound. Neighbours are counted within 1.32 times the cation's usual distance to its three nearest anions, and their means are over the cations. The mean bond length averages each kind of bond's median. The formation energy is from the elements' crystals and molecules, whose runs had their own cutoff and k-meshes, with no correction. The electrons' responses are plain r²SCAN's. The spectrum is of independent electrons on a finer mesh, with the empty bands raised by HSE06's shift. Tauc's line is fitted where α is 30,000 to 200,000 per cm, and no gap is given where it ends well below the cells' lowest transitions. The index is at 633 nm, from ε∞ in a finite field, with that spectrum's dispersion.", "check_against_measurements": {"summary": "Against measurements on dense films and bulk glasses of oxides and oxynitrides, this method's mean error, and its root-mean-square error in a change, were: density 1% low and 5% (45 cases); Young's modulus 18% low and 21% (29 cases); index 1% high and 3% (34 cases); dielectric constant κ 3% low and 37% (76 cases); Tauc gap 13% low and 23% (31 cases, and 1 with no value). Over amorphous materials of all sorts, they were 1% high and 2% for 50 bond lengths, and 1% high and 13% for 53 coordination numbers. No formation energy or thermal conductivity was compared.", "properties": {"density": {"bar": "met", "least_change_taken_as_resolved": "12%"}, "Young's modulus": {"bar": "missed, with an error in a change of 21% (23% among films), against a bar of 11% and 64% for predicting no change", "least_change_taken_as_resolved": "26%"}, "refractive index": {"bar": "missed, with an error in a change of 4.1% among films, against a bar of 3.5% and 19% for predicting no change", "least_change_taken_as_resolved": "7%"}, "dielectric constant κ": {"bar": "missed, with an error in a change of 37% (45% among films), against a bar of 15% and 90% for predicting no change", "least_change_taken_as_resolved": "57%"}, "Tauc gap": {"bar": "missed, with an error in a change of 23%, against a bar of 9% and 39% for predicting no change", "least_change_taken_as_resolved": "26%"}, "mean bond length": {"bar": "missed, with an error in a change of 2.7% among films, against a bar of 2% and 22% for predicting no change", "least_change_taken_as_resolved": "4%"}, "mean coordination number": {"bar": "missed, with an error in a change of 13% (15% among films), against a bar of 10% and 69% for predicting no change", "least_change_taken_as_resolved": "17%"}}}, "atoms_in_the_cell": {"Hf": 26, "Lu": 2, "O": 65, "Si": 1, "Zr": 4}, "density_g_per_cm3": 8.636, "youngs_modulus_gpa": 143.331, "mean_coordination": 6.242, "mean_bond_length_angstrom": 2.103, "formation_energy_ev_per_atom": -3.69, "bulk_modulus_gpa": 137.704, "shear_modulus_gpa": 54.025, "failures": [], "structure_from_the_learned_potential": {"cubic_cell_side_angstrom": 10.8, "positions_angstrom": {"Hf": [[8.276, 5.463, 6.172], [7.042, 8.517, 8.437], [7.786, 3.267, 3.719], [10.114, 6.098, 0.263], [8.028, 8.635, 4.085], [10.377, 6.18, 3.918], [4.729, 7.233, 4.458], [1.502, 0.891, 0.367], [7.71, 3.016, 0.434], [4.841, 3.313, 5.155], [10.286, 1.206, 2.802], [9.831, 0.293, 9.102], [7.318, 2.705, 7.961], [3.404, 7.723, 7.934], [6.125, 0.439, 2.587], [2.848, 5.333, 10.379], [9.455, 9.113, 1.383], [8.158, 0.255, 5.854], [1.585, 3.81, 2.722], [2.808, 0.97, 3.865], [5.031, 5.078, 2.093], [2.872, 3.099, 7.689], [4.738, 1.942, 10.09], [1.935, 10.744, 7.028], [5.118, 0.565, 7.147], [10.153, 7.806, 7.673]], "Lu": [[10.418, 3.705, 9.094], [10.693, 3.034, 5.744]], "O": [[0.57, 1.676, 9.482], [3.319, 2.894, 3.503], [1.336, 0.014, 2.405], [3.048, 4.728, 1.56], [1.447, 1.844, 6.775], [4.584, 5.169, 4.025], [10.305, 8.057, 2.944], [9.302, 4.359, 4.516], [0.892, 2.105, 3.98], [5.396, 7.394, 7.982], [9.371, 10.295, 3.024], [9.061, 1.119, 7.431], [4.945, 5.873, 0.135], [1.434, 7.468, 7.415], [10.312, 6.217, 6.17], [6.221, 3.545, 9.837], [10.098, 6.464, 9.072], [7.004, 10.51, 4.261], [1.107, 4.28, 7.54], [0.108, 5.33, 2.138], [3.542, 8.653, 3.96], [0.678, 2.466, 1.495], [2.309, 8.169, 1.666], [8.663, 2.254, 2.077], [9.113, 1.731, 4.611], [3.389, 3.469, 9.697], [3.571, 6.849, 6.1], [3.167, 4.155, 5.995], [3.357, 1.374, 0.56], [6.366, 8.028, 4.984], [8.612, 2.131, 9.615], [6.188, 1.553, 0.818], [4.279, 0.138, 2.831], [3.687, 9.653, 7.305], [10.082, 0.035, 0.428], [8.936, 9.218, 8.961], [6.668, 10.001, 7.089], [8.186, 7.227, 7.234], [8.44, 6.668, 4.336], [6.053, 2.193, 3.661], [6.753, 4.292, 5.138], [0.939, 4.927, 10.401], [7.11, 6.721, 9.742], [1.321, 7.116, 4.518], [2.611, 7.429, 9.974], [7.322, 9.251, 1.959], [9.142, 3.743, 7.227], [4.949, 2.99, 7.287], [3.971, 1.259, 5.539], [8.562, 7.268, 0.99], [1.729, 10.354, 5.066], [6.968, 4.741, 7.636], [6.884, 4.241, 2.009], [5.499, 6.979, 2.416], [3.619, 5.623, 8.474], [1.935, 9.906, 10.366], [6.103, 1.125, 8.822], [1.011, 4.62, 4.537], [0.341, 9.959, 7.893], [6.723, 1.702, 6.272], [0.175, 8.08, 0.259], [3.448, 1.145, 8.383], [9.035, 4.452, 10.704], [9.098, 9.284, 5.644], [6.144, 9.074, 10.203]], "Si": [[1.785, 8.439, 0.179]], "Zr": [[6.526, 7.658, 0.674], [5.713, 5.542, 8.941], [1.669, 8.802, 3.476], [1.771, 5.784, 6.139]]}}, "structure_relaxed_by_dft": {"cubic_cell_side_angstrom": 10.729, "positions_angstrom": {"Hf": [[8.223, 5.434, 6.14], [6.99, 8.449, 8.388], [7.75, 3.226, 3.701], [10.033, 6.079, 0.267], [8.029, 8.565, 4.037], [10.304, 6.131, 3.9], [4.698, 7.217, 4.418], [1.517, 0.904, 0.354], [7.646, 3.01, 0.442], [4.836, 3.272, 5.127], [10.226, 1.178, 2.758], [9.744, 0.317, 9.064], [7.267, 2.687, 7.896], [3.392, 7.676, 7.886], [6.111, 0.41, 2.542], [2.823, 5.3, 10.329], [9.361, 9.072, 1.328], [8.107, 0.233, 5.819], [1.559, 3.789, 2.701], [2.814, 0.959, 3.823], [4.979, 5.026, 2.107], [2.853, 3.088, 7.658], [4.723, 1.907, 10.011], [1.91, 10.661, 7.002], [5.087, 0.534, 7.094], [10.099, 7.787, 7.607]], "Lu": [[10.338, 3.69, 9.052], [10.629, 2.983, 5.714]], "O": [[0.599, 1.661, 9.378], [3.323, 2.874, 3.451], [1.347, 0.017, 2.369], [3.006, 4.731, 1.58], [1.471, 1.822, 6.716], [4.582, 5.139, 4.033], [10.159, 7.976, 2.917], [9.261, 4.319, 4.486], [0.903, 2.087, 3.933], [5.365, 7.316, 7.901], [9.312, 10.2, 3.005], [9.0, 1.134, 7.377], [4.904, 5.811, 0.141], [1.429, 7.463, 7.358], [10.251, 6.189, 6.133], [6.18, 3.507, 9.765], [10.04, 6.426, 9.006], [6.988, 10.422, 4.225], [1.095, 4.247, 7.499], [0.097, 5.283, 2.12], [3.501, 8.671, 3.976], [0.662, 2.462, 1.454], [2.289, 8.109, 1.666], [8.597, 2.21, 2.053], [9.063, 1.699, 4.575], [3.38, 3.45, 9.662], [3.547, 6.813, 6.052], [3.155, 4.112, 5.955], [3.359, 1.387, 0.595], [6.342, 7.977, 4.952], [8.576, 2.115, 9.569], [6.165, 1.525, 0.791], [4.271, 0.114, 2.781], [3.671, 9.593, 7.252], [10.035, 0.087, 0.459], [8.842, 9.182, 9.002], [6.641, 9.919, 7.021], [8.132, 7.196, 7.196], [8.363, 6.594, 4.323], [6.014, 2.169, 3.624], [6.724, 4.246, 5.123], [0.924, 4.894, 10.348], [7.058, 6.675, 9.677], [1.318, 7.067, 4.482], [2.604, 7.375, 9.909], [7.246, 9.23, 1.902], [9.082, 3.725, 7.181], [4.935, 2.967, 7.275], [3.963, 1.241, 5.494], [8.471, 7.231, 0.974], [1.675, 10.306, 5.044], [6.922, 4.719, 7.589], [6.846, 4.222, 2.008], [5.397, 6.95, 2.401], [3.556, 5.561, 8.392], [1.938, 9.851, 10.261], [6.105, 1.091, 8.751], [1.023, 4.585, 4.513], [0.287, 9.887, 7.838], [6.668, 1.692, 6.199], [0.168, 8.05, 0.254], [3.438, 1.13, 8.347], [8.944, 4.449, 10.635], [9.086, 9.199, 5.624], [5.983, 9.0, 10.111]], "Si": [[1.784, 8.394, 0.175]], "Zr": [[6.429, 7.61, 0.665], [5.655, 5.483, 8.883], [1.637, 8.76, 3.472], [1.77, 5.739, 6.109]]}}, "run_times": ["melt and quench on the learned potential PET-MAD-S 1.6 (with VASP's single points, to correct its pressure), 6 runs (98 to 101 atoms): 10,588 to 11,398 s each on 4 vCPUs (AMD EPYC).", "r²SCAN+rVV10 relaxation in VASP, 6 runs (98 to 101 atoms): 352 to 1,057 s each on 16 vCPUs (AMD EPYC, Intel Xeon).", "r²SCAN response to a field in VASP, 4 runs (99 to 101 atoms): 852 to 2,803 s each on 16 vCPUs (AMD EPYC, Intel Xeon).", "r²SCAN+rVV10 force constants in VASP, 4 runs (99 to 101 atoms): 622 to 1,097 s each on 16 vCPUs (AMD EPYC, Intel Xeon).", "r²SCAN+rVV10 elastic constants in VASP, 6 runs (98 to 101 atoms): 890 to 2,225 s each on 16 vCPUs (AMD EPYC, Intel Xeon).", "HSE06 levels in VASP, 4 runs (99 to 101 atoms): 296 to 463 s each on 16 vCPUs (AMD EPYC).", "r²SCAN optical spectrum in VASP, 4 runs (99 to 101 atoms): 591 to 1,159 s each on 16 vCPUs (AMD EPYC)."]}